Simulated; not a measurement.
{"reaction": "TiF3 → TiF2 + F", "what": "Loss of F from titanium trifluoride as a radical, in the gas", "about": "Each species is calculated as one uncharged molecule in vacuum, in its lowest form found, whatever its form in a real solid, liquid or vapour. Molecules are chosen to fill series, and some have never been made.", "series": ["Loss of F from MF3 as a radical, in the gas", "Loss of X from TiX3 as a radical, in the gas", "Loss of F from TiFₙ as a radical, in the gas"], "method": {"program": "The DFT code, in Gaussian basis sets, with all electrons and scalar relativity (X2C).", "structures": "Shapes, conformers and spins were searched with the learned potential OrbMol-v2. The lowest few of each spin were then relaxed in PBE0-D3(BJ), which also gave the harmonic vibrations. That used x2c-TZVPPall on C and H, and the energies' basis on other atoms.", "energies": "Single points on those structures, each with a search for lower electronic states, in x2c-TZVPPall (quadruple zeta from K on) with added diffuse functions, and with no counterpoise correction. Open shells are unrestricted, and so is a singlet where that lowers it. Each species has the spin that is lowest in ωB97M-V, which is the main method. ωB97M(2) is a double hybrid. Its second-order term can fail badly for a partly filled d shell, above all in the first row.", "CCSD(T)": "On restricted Hartree–Fock orbitals, in x2c-TZVPPall, plus MP2's change on going to x2c-QZVPPall with added diffuse functions. Hf to Hg instead have cc-pwCVTZ-PP and cc-pwCVQZ-PP, with core potentials. The valence is correlated, with any shells just under it, and the rest is frozen. It isn't extrapolated to a complete basis.", "thermal_terms": "An ideal gas at 1 bar, of rigid rotors with PBE0-D3(BJ)'s unscaled harmonic vibrations. The entropy of modes under about 100 cm⁻¹ is damped by Grimme's formula. Only one conformer counts, so entropies and free energies of floppy molecules are rough. All the methods share these terms, and the spin–orbit shift.", "charges_and_bond_orders": "Intrinsic charges and spin populations come from the DFT code's own form of intrinsic atomic orbitals, and bond orders are Wiberg–Mayer indices in similar orbitals.", "spin_orbit_coupling": "Only degenerate radicals' first-order lowering is counted, from their PBE0 orbitals, or for a free atom from the DFT code's built-in PBE atom."}, "check_against_measurements": "On 30 measured transition metals' bond enthalpies (nearly all to F, Cl or methyl, and none of them to Zr or Hf), ωB97M-V is off by a mean of 18 kJ/mol (4.8%), and passes the marks that were set beforehand. Its changes between like molecules are 23% off, and 47 of the 49 clear ones have the right sign. The other methods' mean errors are PBE0-D3(BJ) 3.7%, r²SCAN-D4 6.2%, ωB97M(2) 5.3%, CCSD(T) 3.8% on 25. CCSD(T)'s leaves out 1 case with a free Cu atom or opposed spins, withheld by a rule made after this check showed that such values can be far off.", "check_of_the_search": "Of 139 random reactions that were searched again, with 2.5 times the effort and other random starts, 0 of 263 species and 2 of 32 saddles came out over 4 kJ/mol lower. The largest fall in a barrier was 41 kJ/mol (13%). The reaction enthalpies moved by a mean of 0.1 kJ/mol (0.04%). That leaves out 1 whose repeat hadn't ended.", "products_less_reactants": {"enthalpy_at_298_K_kJ_per_mol": {"ωB97M-V": 609.6, "PBE0-D3(BJ)": 601.4, "r²SCAN-D4": 624.4, "ωB97M(2)": 616.6, "CCSD(T)": 624.0}, "agreement": "The 5 values agree on its sign. They span 23 kJ/mol, or 4% of ωB97M-V's.", "its_parts_kJ_per_mol": {"ωB97M-V electronic energy": 615.0, "spin–orbit shift": -1.7, "PBE0-D3(BJ) zero-point energy": -6.9, "heating to 298 K": 3.1}, "PBE0-D3(BJ)_entropy_at_298_K_J_per_mol_K": 137, "ωB97M-V_Gibbs_energy_at_1_bar_kJ_per_mol": {"298 K": 569, "500 K": 541, "700 K": 513}, "D3(BJ)_dispersion's_part_of_PBE0's_value_kJ_per_mol": 1.6}, "the_broken_bond_in_PBE0-D3(BJ)": {"ligand": "F", "distances_Å": {"Ti–F": 1.77}, "bond_order": 0.83, "relaxed_force_constant_N_per_m": 420, "ligand's_intrinsic_charge_e": -0.52, "ligand's_Bader_charge_e": -0.68, "electronic_energy_to_part_the_unrelaxed_fragments_kJ_per_mol": 614, "their_relaxation_afterwards_kJ_per_mol": {"the rest": -8, "the ligand": 0}}, "ceilings_on_the_rate": {"method": "A rough ceiling, as no path was searched: the equilibrium constant, times the rate at which the two products would rejoin if every collision of hard spheres 5 Å across did so, and at most kT/h. A barrier to rejoining, a change of spin or the need to line up makes the real rate lower, perhaps by powers of ten. It's the forward rate alone, in the high-pressure limit, so a small molecule at a reactor's pressure can be far slower, and a surface far faster. The rates aren't checked against measurements, and an error of 10 kJ/mol changes one 8-fold at 300 °C. The methods share their entropies, whose error can be tenfold too, and isn't in the spread.", "200 °C": {"log10_of_the_rate_per_s": {"ωB97M-V": -50.1, "PBE0-D3(BJ)": -49.2, "r²SCAN-D4": -51.8, "ωB97M(2)": -50.9, "CCSD(T)": -51.7}, "spread_across_methods_in_powers_of_ten": 2.5, "in_ωB97M-V": {"set_by": "the products' parting", "ΔH_kJ_per_mol": 610, "log10_of_the_prefactor_of_exp(−ΔH/RT)_per_s": 17.2}}, "300 °C": {"log10_of_the_rate_per_s": {"ωB97M-V": -38.4, "PBE0-D3(BJ)": -37.7, "r²SCAN-D4": -39.8, "ωB97M(2)": -39.0, "CCSD(T)": -39.7}, "spread_across_methods_in_powers_of_ten": 2.1, "in_ωB97M-V": {"set_by": "the products' parting", "ΔH_kJ_per_mol": 610, "log10_of_the_prefactor_of_exp(−ΔH/RT)_per_s": 17.2}}, "400 °C": {"log10_of_the_rate_per_s": {"ωB97M-V": -30.2, "PBE0-D3(BJ)": -29.5, "r²SCAN-D4": -31.3, "ωB97M(2)": -30.7, "CCSD(T)": -31.3}, "spread_across_methods_in_powers_of_ten": 1.8, "in_ωB97M-V": {"set_by": "the products' parting", "ΔH_kJ_per_mol": 610, "log10_of_the_prefactor_of_exp(−ΔH/RT)_per_s": 17.2}}}, "species": [{"species": "TiF3", "name": "titanium trifluoride", "formula": "F3Ti", "spin": "doublet", "⟨S²⟩_in_ωB97M-V": 0.751, "starts_relaxed": {"by the learned potential": 16, "by DFT, until clearly higher": 5}, "in_PBE0-D3(BJ)": {"bonds_to_the_centre": [{"ligand": "F", "count": 3, "distances_Å": {"Ti–F": 1.77}, "bond_order": 0.83, "relaxed_force_constant_N_per_m": 420, "ligand's_intrinsic_charge_e": -0.52}], "angles_degrees": {"F–Ti–F": [120]}, "centre's_charge_e": {"intrinsic": 1.55, "Bader": 2.05}, "centre's_intrinsic_spin_population": 1.03, "dipole_moment_D": 0.0, "highest_filled_level_eV": -7.24, "orbital_gap_eV": 4.79, "zero_point_energy_kJ_per_mol": 15.9, "entropy_at_298_K_J_per_mol_K": 301, "strongest_harmonic_infrared_bands_[cm⁻¹,km/mol]": [[106, 44], [178, 24], [767, 549]], "atoms_Å": "Ti 0.000 0.000 0.000; F -0.369 0.839 -1.515; F -1.236 -0.137 1.259; F 1.605 -0.702 0.255"}}, {"species": "TiF2", "name": "titanium difluoride", "formula": "F2Ti", "spin": "triplet", "⟨S²⟩_in_ωB97M-V": 2.003, "spins_tried": ["singlet", "triplet"], "electronic_energies_of_other_low_spins_over_this_one_kJ_per_mol": {"broken-symmetry singlet (a mixture of spins, with ⟨S²⟩ = 1.00 in ωB97M-V)": {"ωB97M-V": 32.7, "PBE0-D3(BJ)": 40.2, "r²SCAN-D4": 38.0, "ωB97M(2)": 36.6}}, "starts_relaxed": {"by the learned potential": 18, "by DFT, until clearly higher": 6}, "in_PBE0-D3(BJ)": {"bonds_to_the_centre": [{"ligand": "F", "count": 2, "distances_Å": {"Ti–F": 1.79}, "bond_order": 0.79, "relaxed_force_constant_N_per_m": 377, "ligand's_intrinsic_charge_e": -0.56}], "angles_degrees": {"F–Ti–F": [139]}, "centre's_charge_e": {"intrinsic": 1.12, "Bader": 1.47}, "centre's_intrinsic_spin_population": 2.02, "dipole_moment_D": 2.06, "highest_filled_level_eV": -5.77, "orbital_gap_eV": 3.24, "zero_point_energy_kJ_per_mol": 9.0, "entropy_at_298_K_J_per_mol_K": 279, "strongest_harmonic_infrared_bands_[cm⁻¹,km/mol]": [[122, 18], [641, 74], [744, 252]], "atoms_Å": "Ti 0.000 0.000 0.000; F 1.734 0.351 0.274; F -1.392 0.675 -0.901"}}, {"species": "F", "name": "fluorine atom", "formula": "F", "smiles": "[F]", "spin": "doublet", "⟨S²⟩_in_ωB97M-V": 0.752}], "run_times": ["search over shapes, conformers and spins, with the learned potential OrbMol-v2, 2 runs (3 to 4 atoms): 14 to 18 s each on 4 vCPUs (AMD EPYC).", "PBE0-D3(BJ) relaxations and vibrations, in the DFT code, 3 runs (1 to 4 atoms): 4 to 388 s each on 4 vCPUs (AMD EPYC).", "single points in four functionals, with PBE0's charges and bond orders, in the DFT code, 4 runs (1 to 4 atoms): 3 to 85 s each on 4 vCPUs (AMD EPYC).", "CCSD(T) in a triple-zeta basis, and MP2 in a quadruple-zeta one, in the DFT code (4 atoms): 79 s on 8 vCPUs (AMD EPYC).", "CCSD(T) in a triple-zeta basis, and MP2 in a quadruple-zeta one, in the DFT code, 2 runs (1 to 3 atoms): 4 to 40 s each on 4 vCPUs (AMD EPYC).", "PBE0-D3(BJ) single points of the two unrelaxed fragments, in the DFT code (3 atoms): 7 s on 4 vCPUs (AMD EPYC)."]}